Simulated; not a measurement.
{"formula": "MgAl3Ge3", "space_group": "R-3", "property": "optical response and colour of a metal", "method": {"name": "r²SCAN", "program": "dft", "known_error": "In our tests on 21 metals, its reflectance near 633 nm missed the measured one by 4 percentage points in the median, but by 19 to 28 in copper, TiN and AuAl₂, and in an earlier test by 38 in VN."}, "notes": ["The spectrum is that of independent particles, without local fields or spin–orbit coupling. The free electrons' damping isn't calculated, but taken as 0.1 eV. The transitions between bands are smeared by 0.1 eV, and their lifetimes, which would smooth peaks and dips, are left out.", "A reflectance is a flat surface's at normal incidence, and the colour is that of its mirror reflection in daylight. They and ε are means over polarisations. The film is free-standing and has that mean ε, and the sunlight is AM1.5G. The sphere is far smaller than the wavelength, and a value for a range is a mean over photon energy. The dip is the lowest clear local minimum from 390 to 750 nm, and its place is only rough.", "The lowest plasmon is taken as the first energy at which ε₁ rises through zero with an ε₂ under 2, or under 5 if that zero is sharp. The strongest peak of energy loss can lie far higher. Over 8 eV ε₁ often grazes zero, so the plasmon can be many eV wide, and another zero could have counted. Its energy hasn't been tested against measurement."], "values": {"unscreened_plasma_energy_of_free_electrons_eV": 3.66, "least_unscreened_plasma_energy_over_polarisations_eV": 3.5, "polarisation_of_plasmon_and_onset": "none, as they are those of the mean ε", "lowest_plasmon_eV": 15.26, "interband_onset_eV": null, "reflectance_percent": {"450 nm": 52, "550 nm": 43, "633 nm": 36, "650 nm": 35}, "permittivity_at_633_nm": {"ε1": 14, "ε2": 6.6}, "dip_in_reflectance": {"wavelength_nm": 720, "reflectance_percent": 33}, "interband_ε2": {"0.5 eV": 11, "0.75 eV": 16, "1 eV": 14, "1.25 eV": 10, "1.5 eV": 7.4, "2 eV": 6.6, "3 eV": 20, "5 eV": 8.7}, "colour_CIELAB": {"L*": 71, "a*": -3, "b*": -9, "C*": 10}, "sunlight_absorbed_by_an_opaque_piece_percent": 56, "daylight_through_a_10_nm_film_percent": 30, "width_of_hyperbolic_range_eV": 0.0, "absorption_of_a_small_sphere_in_water_um2_per_um3": {"400 to 700 nm": 5.6, "700 to 1350 nm": 7.1}, "mean_interband_ε2_from_800_to_2500_nm": 12}, "structure": {"cell": {"a": 7.051, "c": 20.337}, "sites": [["Mg", "6c", 0, 0, 0.1662], ["Al", "18f", -0.0032, 0.3305, 0.9575], ["Ge", "18f", 0.0029, 0.3343, 0.4208]], "relaxed_in": "r²SCAN", "starting_structure": "a calculated one from the Alexandria database"}, "ground_state": {"method": "r²SCAN", "program": "dft", "energy_above_hull_meV_per_atom": 58, "magnetic_order": "none"}, "notes_on_the_results": {"notes": ["The free electrons' plasma energy is 3.66 eV (3.7 across c and 3.5 along c). The mean ε₁ first rises through zero at 0.89 eV, but with an ε₂ of 15 that is too damped to count as a plasmon. The lowest zero that is sharp, or has little loss, is the plasmon at 15.26 eV.", "Up to 8 eV, the mean ε₂ of the transitions between bands has local peaks of 17 at 0.7 eV and 37 at 3.4 eV. It is already over 1 at 0.3 eV, the lowest energy that is looked at, so no onset is given. A clear window, in which it stays under 1 just above the plasmon, is looked for only where the plasmon lies under 5 eV.", "At 633 nm, depending on the polarisation, it reflects 34% across c and 41% along c, a contrast of 7 points.", "Between 0.5 and 5 eV, a small sphere of it in water absorbs with its most prominent peak at 1.29 eV, where its cross-section for each volume is 9.2 μm² per μm³ and ε is 1.5 + 10i for the polarisation that absorbs most. By 5 eV that cross-section has risen further, to 42. The sphere's plasmon needs ε₁ near −3.5 and a small ε₂.", "From 0.75 eV to 1.03 eV, ε₁ is negative for one polarisation and positive for another, and that is the widest of several such stretches. But to count as hyperbolic it has to be larger in size than ε₂ in both, and no such range is 0.05 eV wide. Within that stretch it comes nearest at 0.84 eV, where ε is −5.5 + 18i across c and 3.9 + 12i along c."]}, "run_times": {"this_property": ["r²SCAN single point with independent-particle optics (14 atoms, 6×6×6 k-mesh, 146 bands, k·p interpolation between the k-points): 40 s on 16 vCPUs (AMD EPYC)."]}}